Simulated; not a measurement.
{"formula": "GaS", "space_group": "P6_3/mmc", "property": "the electronic and static permittivities, Born charges and optical vibrations at Γ", "method": {"name": "the dielectric response, starting from the crystal as relaxed in PBE+D3", "program": "our DFT code", "run_in": "PBE+D3", "as_run": ["Our DFT code calculated the response to a field and the vibrations at Γ by perturbation theory in PBE+D3, for the relaxed crystal. The k-mesh may be coarse for the vibrations. It wasn't refined further, since a small error in their forces would change the static permittivity by under 4%."], "by_quantity": ["birefringence: PBE+D3, of the electrons alone, at long wavelengths; in size", "refractive index: PBE+D3, of the electrons alone, at long wavelengths"], "in_general": "Perturbation theory gives the electronic permittivity and, except in most magnets, the Born charges. Where it can't take the ground state's functional, another stands in. Harmonic vibrations give the ions' part. Against measurements, r²SCAN's electronic permittivity was typically 5% off (HSE06's 2%), at worst 31% high or 66% low, and the top frequency 3%. Across 120 crystals, r²SCAN's static permittivity was typically 4% off below 20, and 21% above. Our DFT code gives the electrons' response and force constants. A repeat uses VASP. Our own scripts take slopes where runs give only forces or Berry phases, impose symmetry and sum rules, find the modes, and apply Gonze and Lee's formulas."}, "caution": "Some of these results are doubtful; see the notes after them.", "values": {"electronic_permittivity": 6.49, "static_permittivity": 8.8, "refractive_index": 2.548, "birefringence": 0.3, "lowest_optical_vibration_at_Γ_in_cm⁻¹": 22, "highest_vibration_at_Γ_without_the_longitudinal_shift_in_cm⁻¹": 358, "highest_vibration_at_Γ_with_the_longitudinal_shift_in_cm⁻¹": 358}, "structure": {"cell": {"a": 3.59, "c": 15.446}, "sites": [["Ga", "4f", "1/3", "2/3", 0.1708], ["S", "4f", "1/3", "2/3", 0.6003]], "relaxed_in": "PBE+D3", "starting_structure": "a measured one from the Crystallography Open Database"}, "notes_on_the_results": {"notes": ["Our DFT code calculated the response to a field and the vibrations at Γ by perturbation theory in PBE+D3, for the relaxed crystal. The k-mesh may be coarse for the vibrations. It wasn't refined further, since a small error in their forces would change the static permittivity by under 4%.", "Electronic permittivity ε∞, with the ions held: 6.99 in the plane of a and b and 5.49 along c, with a mean of 6.49. Well below the gap and above the vibrations, the mean gives a refractive index of 2.548, and the birefringence is 0.300, with the lower index for a field along c.", "Born charges in e, as means over directions: Ga +1.84 (principal values +0.99, +2.26 and +2.26), S −1.84 (principal values −2.26, −2.26 and −0.99).", "Static permittivity, with the ions free and the cell held: 10.2 in the plane of a and b and 6.01 along c, with a mean of 8.82. Of the 2.33 that the ions add to the mean, 2.16 comes from the vibration at 287 cm⁻¹ (kinetic energy 69% S and 31% Ga). The polar vibrations' mean frequency, weighted by what each adds and taken over inverse squares, is 288 cm⁻¹.", "Optical vibrations at Γ, without the longitudinal shift, in cm⁻¹: 22 (×2), 45, 68 (×2), 70 (×2), 177, 185, 282 (×2), 283 (×2), 287* (×2), 288 (×2), 315*, 333, 356, 358. Those marked * are infrared-active. The lowest one's kinetic energy is 69% Ga and 31% S, and the highest one's 53% Ga and 47% S. With the field that a long polar wave brings, the polar vibrations reach 347 cm⁻¹ at most, so the highest frequency is still the 358 of one that isn't polar."]}, "run_times": {"this_calculation": ["Our DFT code, PBE+D3 DFPT Γ-point phonons, permittivity and Born charges with their ground state (8 atoms, 128 k-points, 576-point k-mesh for the field's response in a reduced basis): 1.8 min on 4 vCPUs (Intel Xeon)."]}}